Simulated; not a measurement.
{"material": "Ta₂Co on GaSb(001)", "family": "metallic compounds on III–V and II–VI semiconductors", "design": {"semiconductor": "GaSb", "face": "(001)", "contact": "Ta2Co"}, "name": "Ta₂Co on GaSb(001)", "semiconductor": "GaSb", "semiconductor_face": "(001)", "contact": "Ta2Co", "contact_structure": "relaxed from COD 1524529", "contact_space_group": "I4/mcm", "spin": "none, so any magnetic order is left out", "terminating_element": null, "segregated_element": null, "method": "Periodic cells of alternating semiconductor and contact, each with two interfaces and its own orientation of the contact, which takes the strain. The learned potential PET-MAD chose each cell's endings and arrangement. Our DFT code then relaxed all but the semiconductor's middle in r²SCAN (PAW, 480 eV). A barrier joins r²SCAN's Fermi level to the bulk's HSE06 band edges through the electrostatic potential in that middle, with spin–orbit coupling in the valence edge. It and the interface energy are means of the cell's two interfaces. The interface energy is against the bulk semiconductor and the strained contact, whose strain energy is the learned potential's, at the chemical potentials given, which are in the middle of any range that is left free, and against the pure element for any added atoms. That with no reservoir has each cell at the potentials that favour it least, of those that the two crystals allow. A relaxation has settled once its forces are under 0.12 eV/Å and the next step promises under 0.03 eV, or once they are under 0.35 eV/Å and two steps have gained under 0.03 eV.", "check_against_measurements": {"summary": "This method failed its comparison with measurements on such contacts. Against 47 published barriers of cleanly laid contacts on III–V crystals, nearly all pure metals and two on an antimony-covered face, it was 0.30 eV off (root mean square), and 0.19 eV too low on average. The difference between two contacts on one crystal was 0.22 eV off, which is worse than the 0.17 eV of predicting none, though the difference between two semiconductors under one metal did beat that. These compounds, the ordered alloys and interface energies are unchecked. So these values are this method's, and aren't known to be a real contact's.", "properties": {}}, "notes": ["with one cell, the barrier is that of the arrangement found, and another search could give a different one", "every interface is clean and at 0 K; the search lets the outer 3 to 4 Å of each crystal mix, which for a reactive metal can take up most or all of the contact, as that may be only 11 Å thick", "the search is short and can miss the lowest arrangement, and the barriers have no image lowering or band bending", "the k-mesh is shifted to leave out the zone's centre, so states at a band's very edge aren't sampled; a negative barrier means that the Fermi level lies in the band, and its size is rough", "VASP supplied the band edges' small steps from the k-mesh to the true extrema, and the spin–orbit shift"], "electron_barrier_eV": 0.45, "hole_barrier_eV": 0.09, "hse06_band_gap_eV": 0.54, "interface_energy_J_per_m2": 0.47, "interface_energy_with_no_reservoir_J_per_m2": 0.69, "values_are": "means over the cells", "cells_without_a_result": 0, "barrier_standard_error_eV": 0.14, "barrier_standard_error_is": "from the 0.14 eV by which such a contact's cells usually scatter", "chemical_potentials_against_the_elements_eV": {"Ga": -0.23, "Sb": -0.23, "Ta": -0.14, "Co": -0.28}, "cells": [{"contact_face": "(001)", "contact_strains_percent": [0.9, 0.9], "area_angstrom2": 37.6, "formula": "Co12Ga18Sb16Ta20", "electron_barrier_eV": 0.45, "hole_barrier_eV": 0.09, "interface_energy_J_per_m2": 0.47, "k_mesh": [4, 4, 1], "largest_force_eV_per_angstrom": 0.067, "relaxation_settled": true, "thickest_mixed_layer_angstrom": 0.0, "contact_atoms": 32, "contact_atoms_over_3.6_angstrom_from_the_semiconductors": 20, "structure_from_the_learned_potential": {"lattice_angstrom": [[4.336, 4.336, 0.0], [-4.336, 4.336, 0.0], [-3.839, 0.005, 36.199]], "species": ["Co", "Co", "Ta", "Ta", "Ta", "Ta", "Co", "Co", "Ga", "Ga", "Sb", "Sb", "Ga", "Ga", "Sb", "Sb", "Ga", "Ga", "Sb", "Sb", "Ga", "Ga", "Sb", "Sb", "Ga", "Ga", "Sb", "Sb", "Ga", "Ga", "Sb", "Sb", "Ga", "Ga", "Sb", "Sb", "Ga", "Ga", "Sb", "Sb", "Ga", "Ga", "Co", "Co", "Ta", "Ta", "Ta", "Ta", "Co", "Co", "Ta", "Ta", "Ta", "Ta", "Co", "Co", "Ta", "Ta", "Ta", "Ta", "Co", "Co", "Ta", "Ta", "Ta", "Ta"], "cartesian_positions_angstrom": [[-0.231, 4.084, -13.595], [-0.238, 8.432, -13.596], [-2.406, 3.349, -12.527], [-1.011, 6.255, -12.531], [1.934, 4.819, -12.496], [0.518, 1.921, -12.472], [-0.189, 4.113, -10.967], [-0.194, 8.445, -10.962], [0.592, 6.286, -10.456], [-2.332, 4.891, -10.27], [-1.192, 1.948, -10.166], [1.999, 3.177, -10.065], [-0.295, 4.367, -8.513], [-4.059, 4.311, -8.486], [-0.01, 2.181, -6.9], [0.008, 6.509, -6.918], [-2.168, 2.168, -5.366], [2.168, 2.168, -5.366], [-2.168, 4.336, -3.833], [2.168, 4.336, -3.833], [0.0, 0.0, -2.3], [0.0, 4.336, -2.3], [0.0, 2.168, -0.766], [0.0, 6.504, -0.766], [-2.168, 2.168, 0.766], [2.168, 2.168, 0.766], [-2.168, 4.336, 2.3], [2.168, 4.336, 2.3], [0.0, 0.0, 3.833], [0.0, 4.336, 3.833], [0.0, 2.168, 5.366], [0.0, 6.504, 5.366], [-2.15, 2.177, 6.905], [2.149, 2.156, 6.907], [-2.179, 4.325, 8.449], [2.171, 4.342, 8.448], [0.039, 4.612, 10.02], [-0.035, 8.37, 10.055], [1.173, 1.99, 11.604], [-1.937, 3.142, 11.7], [-0.541, 6.333, 11.804], [2.394, 4.924, 11.992], [0.237, 4.136, 12.504], [-4.105, 4.137, 12.507], [-1.91, 4.847, 14.01], [-0.473, 1.932, 14.035], [2.431, 3.319, 14.068], [0.998, 6.262, 14.067], [0.25, 4.098, 15.136], [-4.071, 4.103, 15.135], [2.429, 4.871, 16.433], [1.033, 1.93, 16.429], [-0.519, 6.267, 16.436], [-1.906, 3.325, 16.427], [0.257, 4.096, 17.63], [-4.077, 4.1, 17.631], [-1.907, 4.862, 18.869], [1.026, 6.265, 18.869], [-0.507, 1.931, 18.868], [2.431, 3.33, 18.871], [-4.075, 4.094, 20.109], [0.258, 4.1, 20.109], [2.43, 4.872, 21.304], [1.037, 1.928, 21.303], [-0.509, 6.266, 21.315], [-1.903, 3.32, 21.308]]}, "structure_relaxed_in_r2scan": {"lattice_angstrom": [[4.336, 4.336, 0.0], [-4.336, 4.336, 0.0], [-3.854, 0.018, 36.183]], "species": ["Co", "Co", "Ta", "Ta", "Ta", "Ta", "Co", "Co", "Ga", "Ga", "Sb", "Sb", "Ga", "Ga", "Sb", "Sb", "Ga", "Ga", "Sb", "Sb", "Ga", "Ga", "Sb", "Sb", "Ga", "Ga", "Sb", "Sb", "Ga", "Ga", "Sb", "Sb", "Ga", "Ga", "Sb", "Sb", "Ga", "Ga", "Sb", "Sb", "Ga", "Ga", "Co", "Co", "Ta", "Ta", "Ta", "Ta", "Co", "Co", "Ta", "Ta", "Ta", "Ta", "Co", "Co", "Ta", "Ta", "Ta", "Ta", "Co", "Co", "Ta", "Ta", "Ta", "Ta"], "cartesian_positions_angstrom": [[-0.23, 4.089, -13.628], [-0.222, 8.435, -13.628], [-2.416, 3.303, -12.525], [-0.992, 6.264, -12.483], [1.929, 4.824, -12.478], [0.51, 1.93, -12.435], [-0.204, 4.113, -10.993], [-0.188, 8.442, -10.993], [0.527, 6.272, -10.277], [-2.355, 4.883, -10.34], [-1.209, 1.934, -10.134], [1.983, 3.202, -10.028], [-0.638, 4.378, -8.417], [-3.802, 4.343, -8.36], [-0.002, 2.226, -6.891], [-0.002, 6.526, -6.914], [-2.168, 2.168, -5.366], [2.168, 2.168, -5.366], [-2.168, 4.336, -3.833], [2.168, 4.336, -3.833], [0.0, 0.0, -2.3], [0.0, 4.336, -2.3], [0.0, 2.168, -0.766], [0.0, 6.504, -0.766], [-2.168, 2.168, 0.766], [2.168, 2.168, 0.766], [-2.168, 4.336, 2.3], [2.168, 4.336, 2.3], [0.0, 0.0, 3.833], [0.0, 4.336, 3.833], [0.0, 2.168, 5.366], [0.0, 6.504, 5.366], [-2.133, 2.175, 6.894], [2.135, 2.156, 6.882], [-2.221, 4.334, 8.423], [2.153, 4.329, 8.433], [0.005, 4.877, 9.884], [-0.04, 8.027, 9.943], [1.141, 1.979, 11.557], [-1.925, 3.125, 11.662], [-0.54, 6.313, 11.869], [2.409, 4.86, 11.808], [0.239, 4.144, 12.522], [-4.106, 4.127, 12.523], [-1.921, 4.843, 13.965], [-0.477, 1.927, 14.009], [2.417, 3.34, 14.013], [1.043, 6.254, 14.052], [0.247, 4.113, 15.159], [-4.077, 4.098, 15.158], [2.429, 4.883, 16.409], [1.04, 1.943, 16.397], [-0.53, 6.276, 16.41], [-1.911, 3.314, 16.387], [0.253, 4.11, 17.623], [-4.072, 4.094, 17.623], [-1.916, 4.874, 18.854], [1.025, 6.273, 18.867], [-0.52, 1.936, 18.848], [2.42, 3.328, 18.858], [-4.08, 4.095, 20.091], [0.246, 4.098, 20.091], [2.429, 4.893, 21.299], [1.035, 1.931, 21.306], [-0.534, 6.272, 21.326], [-1.904, 3.322, 21.321]]}}], "notes_on_the_results": {"notes": ["the search could add or remove atoms at the chemical potentials given, as if from a reservoir, and the interface energy includes what that gained; had the two crystals been their only source, with pure elements left over, the same cells would give 0.69 J/m², or less if those elements reacted in turn", "the calculated gap is 0.2 to 0.4 eV narrower than the measured one"]}, "run_times": ["structure search with the learned potential PET-MAD, 2 runs (66 to 127 atoms): 486 to 560 s each on 16 vCPUs (AMD EPYC, Intel Xeon).", "r²SCAN relaxation in our DFT code (66 atoms): 69 s on 16 vCPUs (AMD EPYC).", "r²SCAN single point in our DFT code (66 atoms): 158 s on 16 vCPUs (AMD EPYC)."]}